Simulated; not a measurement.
{"formula": "RuRhCuGe", "space_group": "F-43m", "property": "plasma frequency and Fermi velocity", "method": {"name": "r²SCAN", "program": "The DFT code and BoltzTraP2 26.3.1", "known_error": "In our tests on 28 metals, its plasma frequencies missed the measured ones by 13% in the median and were mostly too high, most of all in the magnets Fe and FeSn, at 1.7 and 2.6 times the measured."}, "notes": ["BoltzTraP2 interpolated the bands from 145 irreducible k-points. The sums over the Fermi surface are at 300 K, without spin–orbit coupling. The plasma frequency is Drude's, unscreened. All electrons are taken to have one mean free path λ, which isn't calculated. Correlations that make electrons heavier are left out."], "structure": {"cell": {"a": 5.93}, "sites": [["Ru", "4a", 0, 0, 0], ["Rh", "4b", 0.5, 0.5, 0.5], ["Cu", "4c", 0.25, 0.25, 0.25], ["Ge", "4d", 0.75, 0.75, 0.75]], "relaxed_in": "r²SCAN", "starting_structure": "a calculated one from the Alexandria database"}, "values": {"plasma_frequency_eV": 5.64, "rms_fermi_velocity_1e5_m_per_s": 3.87, "resistivity_times_mean_free_path_1e-16_ohm_m2": 7.04}, "ground_state": {"method": "r²SCAN", "program": "dft", "energy_above_hull_meV_per_atom": 91, "magnetic_order": "none"}, "notes_on_the_results": {"notes": ["On their own k-mesh, these sums have 1.06 states per eV and atom at the Fermi level."]}, "run_times": {"this_property": ["r²SCAN single point with band energies, 3 runs (4 atoms, 1,024 k-points): from 7 s (bands at 56 k-points) to 16 s (bands at 320 k-points) on 4 vCPUs (AMD EPYC), summing to 32 s.", "BoltzTraP2, band interpolation and Boltzmann transport, 2 runs (4 atoms, 6 bands): 13 s (56 irreducible k-points) and 14 s (145 irreducible k-points) on 4 vCPUs (Intel Xeon).", "Together these used 3.9 vCPU-minutes."]}}